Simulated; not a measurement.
{"formula": "CaAgScS3", "space_group": "P2_1/m", "property": "point defect", "of": {"defect": "La on Ca's site"}, "method": {"name": "DD-RSH-CAM supercell at one k-point, with the atoms held where r²SCAN left them after a search in PBEsol, and corrected for its size", "program": "VASP 6.6.1, with our DFT code for the band gap and the permittivities, and pydefect 0.10.1 for the correction", "known_error": "Seventeen donors' levels were 0.19 eV from measured ones on average, but the six deeper than 0.1 eV were 0.4 off and the worst 1.7."}, "notes": ["Charges from +1 to −1 were calculated, in a supercell of 48 atoms whose images lie 10.0 Å apart. There, at one mean-value k-point, away from Γ, VASP relaxed ten defect structures with PBEsol, and then, with r²SCAN, the best at each charge that the defect held. A relaxation stops, often at its first step in the second functional, once it is predicted to gain under 4 meV more in the first or 8 meV in the second, and that gain is counted. One that runs out of steps may have up to 50 meV left. The size correction (after Kumagai and Oba) uses a static permittivity of 16 to 30 by axis.", "The remaining notes are on the crystal's structure and ground state.", "r²SCAN puts Cu's and Ag's filled d levels too high, so such a compound's gap is typically 0.6 to 1.1 eV too narrow, and can close."], "caution": "Some of these results are doubtful; see the notes after them.", "structure": {"cell": {"a": 7.275, "b": 3.821, "c": 9.247, "beta": 106.5}, "sites": [["Ag", "2e", 0.112, 0.25, 0.0909], ["Ca", "2e", 0.26, 0.25, 0.7899], ["Sc", "2e", 0.6886, 0.25, 0.6536], ["S", "2e", 0.0659, 0.25, 0.3445], ["S", "2e", 0.567, 0.25, 0.3654], ["S", "2e", 0.6905, 0.25, 0.9583]], "relaxed_in": "r²SCAN", "starting_structure": "a calculated one from the Open Quantum Materials Database"}, "values": {"stable_charges": null, "transition_levels": null}, "ground_state": {"method": "r²SCAN", "program": "our DFT code", "energy_above_hull_meV_per_atom": 80, "magnetic_order": "none"}, "notes_on_the_results": {"notes": ["VASP then ran DD-RSH-CAM on two of the defect's structures and on the perfect cell, with the atoms held. Those are the states that were stable in r²SCAN or might become so, with any other spin that lay lowest in PBEsol but that neither of the two could hold, and the hybrid hasn't tested any other charge. The valence-band top is the perfect cell's highest level, moved by r²SCAN's step from its k-point to the true top, and the gap of 2.0 eV is DD-RSH-CAM's by our DFT code. DD-RSH-CAM's share of exact exchange falls from 100% at short range to 15% at long range, which is the inverse of the crystal's electronic permittivity, and is half way between at 0.4 Å.", "Its levels in DD-RSH-CAM aren't settled, since at a charge of 0 a carrier has a wide orbital, which in so small a cell gains up to 0.3 eV too much by exchange with itself.", "Counting from the valence-band top, the study from r²SCAN's energies, in HSE06's gap of 1.6 eV, has (+1/0) shallow, about 0.018 eV from the conduction-band bottom by a hydrogen-like model.", "These further numbers aren't settled. By DD-RSH-CAM's own states, at +1 and 0, (+1/0) lies 0.04 eV below the conduction-band bottom. The energy of so spread an electron depends on the cell. At its one k-point, the perfect crystal's lowest empty level lies 0.50 eV above the conduction-band bottom, and the electron gains up to 0.27 eV by exchange with itself."]}, "run_times": {"this_property": ["Our DFT code, r²SCAN DFPT permittivity and Born charges with their ground state (12 atoms, 96 k-points, further k-points of its own for the field's response): 67 s on 16 vCPUs (AMD EPYC).", "Our DFT code, RPA@r²SCAN dielectric matrix at one q-point with its ground state (12 atoms, 2 k-points, 1,028 empty bands, 150 eV screening cutoff): 19 s on 16 vCPUs (AMD EPYC).", "Our DFT code, DD-RSH-CAM single point (12 atoms, 70 k-points): 1.8 min on 16 vCPUs (AMD EPYC).", "Our DFT code, DD-RSH-CAM's screened stand-in single point with band energies (12 atoms, 70 k-points, bands at 2 k-points): 2.3 min on 16 vCPUs (AMD EPYC).", "Our DFT code, r²SCAN single point (12 atoms, 36 k-points): 8 s on 4 vCPUs (AMD EPYC).", "Our DFT code, HSE06 single point with band energies (12 atoms, 70 k-points, bands at 2 k-points): 2.1 min on 16 vCPUs (AMD EPYC).", "Our DFT code, r²SCAN single point with band energies (12 atoms, 80 k-points, bands at 4 k-points): 8 s on 4 vCPUs (AMD EPYC).", "Our DFT code, r²SCAN DFPT Γ-point phonons, permittivity and Born charges with their ground state (12 atoms, 96 k-points, further k-points of its own for the field's response): 1.7 min on 16 vCPUs (AMD EPYC).", "pydefect, finite-size charge corrections, 10 runs: 2 to 3 s each on 4 vCPUs (AMD EPYC), summing to 25 s.", "Its runs, timed or not, include those on the perfect crystal, and the semilocal search for the defect's structures."]}}